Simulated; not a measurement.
{"formula": "RbTiF5", "space_group": "Imma", "property": "spin–orbit splittings at the band edges", "method": {"name": "r²SCAN with spin–orbit coupling", "program": "dft", "known_error": "In our tests on 11 semiconductors with no atom heavier than tellurium, r²SCAN's split-off energies were typically 5% under the measured ones (in Carrier and Wei, arXiv:cond-mat/0403409), while its gaps are usually too narrow, and its spin splittings have had only one test against measurement (Sakano et al., arXiv:1205.3005)."}, "notes": ["The bands, and so the gap, were made self-consistent with spin–orbit coupling, with no atom moved.", "The crystal has an inversion, which with time reversal keeps every level twofold, so no band's spins are split.", "Coordinates of k are in the reciprocal axes of the conventional cell.", "The remaining notes are on the crystal's structure and ground state.", "The gap of a halide in r²SCAN is typically 25 to 35% too narrow, by our tests."], "caution": "The crystal's structure or ground state is in some doubt; see the notes after the results.", "values": {"r²SCAN_gap_without_the_coupling_eV": 4.62, "r²SCAN_gap_with_the_coupling_eV": 4.62, "valence_top_at": "zone-boundary point k = (0, 1, 0)", "conduction_bottom_at": "Γ", "valence_spin_splitting_meV": 0, "valence_spin_splitting_coefficient_α_eV_Å": 0, "conduction_spin_splitting_meV": 0, "conduction_spin_splitting_coefficient_α_eV_Å": 0}, "structure": {"cell": {"a": 7.729, "b": 7.989, "c": 7.901}, "sites": [["Rb", "4e", 0, 0.25, 0.7275], ["Ti", "4c", 0.25, 0.25, 0.25], ["F", "4e", 0, 0.25, 0.2932], ["F", "8g", 0.25, 0.0199, 0.25], ["F", "8i", 0.2144, 0.25, 0.0204]], "relaxed_in": "r²SCAN", "starting_structure": "a calculated one from the Alexandria database"}, "ground_state": {"method": "r²SCAN", "program": "dft", "energy_above_hull_meV_per_atom": 29, "magnetic_order": "none"}, "notes_on_the_results": {"notes": ["Without the coupling, neither edge is a threefold level that lies clear of the other bands, so no split-off energy is given.", "The remaining notes are on the crystal's structure and ground state.", "The crystal lies 29 meV per atom above another structure of this formula, one built by analogy with a form of RbCrF₅, in space group Pmc2_1."]}, "run_times": {"this_property": ["r²SCAN+SOC single point with band energies (14 atoms, 32 k-points, with a search for the band edges over many further k-points): 26 s on 16 vCPUs (Intel Xeon)."]}}